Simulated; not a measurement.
{"film": "hydrogenated amorphous carbon (a-C:H) with 36% H", "gas": "H₂", "method": "Plane-wave PAW DFT in VASP 6.6.1, at Γ, in fixed periodic cells with one neutral molecule or atom of the gas. The learned potential PET-MAD-S 1.6, with D3, proposed the sites and paths, and chose the optimiser's steps. Any structure here was then relaxed on r²SCAN+rVV10's own forces, with a cutoff of 400 eV and VASP's standard PAW datasets for most non-metals. Those settings also gave the vibrations, and leave multiple bonds such as N₂'s about 1% too long. Energies are single points at those structures, with more accurate datasets and a cutoff of 600 eV, in r²SCAN+rVV10, rev-vdW-DF2, PBE0-D3(BJ) and r²SCAN. The last lacks long-range dispersion, and any of them may prefer another site or path than the first's. Spin is assumed to be absent. Energies have no zero-point or thermal term, unless they say so.", "cells": "The film is modelled by 5 periodic cells, with no surface, which were chosen from 12 for a low energy and a wide gap. Each was built from chosen groups, with no dangling bond, by Wooten, Winer and Weaire's bond switching on our own rough springs, at a chosen 1.75 g/cm³, so its chemistry is assumed, and a deposited film has more defects. The learned potential PET-MAD-S 1.6 then relaxed each, with or without a brief anneal, and kept whichever of 20 or more local disturbances lowered it, and r²SCAN+rVV10 relaxed it to zero stress. This case tried 5 of them, with their atoms relaxed again in VASP.", "check_against_measurements": "This case has no verdict of its own. r²SCAN+rVV10's medians, with zero-point energy, were compared with measurements by marks that were set beforehand. For He, Ne, H₂, O₂, Ar and N₂ in plain, melt-quenched amorphous SiO₂ they're 0.07 eV from silica glass's heats of solution on average, and five bind too strongly. That passes the mark of 0.1 eV, but is 64% of their mean size, so it shows little more than that they're small. SiO₂ of ordinary density that was built by bond switching does the same.", "known_errors": "These are in r²SCAN+rVV10, with percentages of the values' mean size. A case's cells scatter by 0.12 eV (33%) on average, as a standard deviation, so a median of five is itself rough. In cells of 22 films, nearly all of light elements, eight k-points, relaxing at the final settings, or single points in a second code (our DFT code) each moved the value by at most 0.006 eV (under 2%) on average, as did eight copies of the cell with one molecule, in the learned potential. A harder search from another seed found a site more than 0.05 eV lower in 1 of 30 cells, by 0.38 eV (57% of that one).", "film_alone": {"atoms_in_a_cell": {"C": 96, "H": 54}, "density_g_per_cm3": 1.79, "median_gap_at_Γ_eV": {"r²SCAN+rVV10": 2.04, "rev-vdW-DF2": 1.89, "PBE0-D3(BJ)": 3.52, "r²SCAN": 2.05}}, "definitions": "A cell's energy of solution is that of moving one molecule or atom from the vacuum to the lowest site found in that cell, and is negative where it binds. The gas has to stay whole, with no new covalent bond, though it may bind to a metal's ion, and H₂O, NH₃, HF and H₂ to any cation. The potential relaxed it from dozens of starts in each cell, and r²SCAN+rVV10 from the lowest few of those. A real film also has rare sites that cells so small lack, which could hold the first of a gas more tightly. The gas's vibrations are harmonic, with the film held. One whose force constant is negative or under 0.05 eV/Å² is listed as soft, and is raised to that wherever it's used. The film's strain energy is that of its atoms as they stand, with the gas taken away, minus the relaxed film's. Two of the film's atoms count as bonded up to 0.33 Å beyond their covalent radii's sum, but not a metal to a metal, Si or Ge, nor two cations that only share an edge. A bond is listed as broken or made only if their distance also changes by more than 0.5 Å.", "cells_with_a_value": 5, "free_gas_in_r²SCAN+rVV10": {"bonds_Å": [0.742], "wavenumbers_per_cm": [4400]}, "median_energy_of_solution_eV": {"r²SCAN+rVV10": -0.13, "rev-vdW-DF2": -0.16, "PBE0-D3(BJ)": -0.14, "r²SCAN": -0.03}, "methods_with_dispersion_agree": {"on_the_sign": true, "spread_eV": 0.03, "as_a_percent_of_r²SCAN+rVV10's": 23}, "r²SCAN+rVV10's_median_with_the_gas's_zero-point_energy_eV": -0.09, "by_cell": {"cell 1": {"energy_above_the_free_gas_eV": {"r²SCAN+rVV10": -0.12, "rev-vdW-DF2": -0.1, "PBE0-D3(BJ)": -0.12, "r²SCAN": -0.01}, "r²SCAN+rVV10": {"zero-point_energy_above_the_free_gas's_eV": 0.07, "gas's_wavenumbers_per_cm": [170, 170, 230, 330, 360, 4320], "gas's_bonds_Å": [0.748], "nearest_contacts_Å": "H···H 2.23, H···H 2.40, H···H 2.44, H···H 2.53, H···H 2.55, H···H 2.58", "gas's_Bader_charge": -0.01, "from_its_centre_to_the_untouched_film's_nearest_atom_Å": 2.41, "film's_largest_move_Å": "H 0.06", "film's_strain_energy_eV": 0.0, "film's_bonds_changed": "none", "gas's_atoms_from_its_centre_Å": "H -0.09 0.20 0.30; H 0.09 -0.20 -0.30", "film's_atoms_within_4_Å_of_that_centre": "H 1.93 -0.97 1.10; H -0.18 -2.36 0.72; H 0.52 -0.06 -2.48; H -1.54 1.53 -1.37; H -2.05 -0.96 -1.40; H -0.80 -1.26 2.27; H -1.04 -0.57 -2.74; H 2.07 0.67 -2.16; C 0.47 0.68 3.01; H -0.10 1.68 -2.64; H -1.78 2.59 0.54; C 2.43 -0.58 1.98; C 1.55 -0.04 -2.83; C -2.60 1.38 -1.52; C -0.16 1.83 2.76; C -2.07 -0.81 -2.48; H 0.18 2.60 2.07; C -0.01 -3.35 0.28; C 1.83 0.23 2.86; H 2.72 -2.03 -0.28; C -2.99 0.04 1.86; C -2.77 1.35 1.85; C -0.58 -3.37 -1.11; C 0.21 -2.93 -2.11; H 2.13 2.66 1.19; C -1.18 -1.19 3.30; C 2.16 -1.39 -2.74; C -2.84 2.37 0.75; C 1.69 -2.71 -2.03; C 2.40 -2.99 -0.69; C -3.40 1.84 -0.55; H 1.82 -3.26 1.34"}}, "cell 2": {"energy_above_the_free_gas_eV": {"r²SCAN+rVV10": -0.16, "rev-vdW-DF2": -0.17, "PBE0-D3(BJ)": -0.16, "r²SCAN": -0.05}, "r²SCAN+rVV10": {"zero-point_energy_above_the_free_gas's_eV": 0.05, "gas's_wavenumbers_per_cm": ["soft", 150, 200, 220, 270, 4300], "gas's_bonds_Å": [0.749], "nearest_contacts_Å": "H···H 2.43, H···H 2.53, H···H 2.69, H···H 2.77, H···H 2.84, H···H 2.87", "gas's_Bader_charge": -0.01, "from_its_centre_to_the_untouched_film's_nearest_atom_Å": 2.58, "film's_largest_move_Å": "H 0.01", "film's_strain_energy_eV": 0.0, "film's_bonds_changed": "none", "gas's_atoms_from_its_centre_Å": "H -0.10 -0.16 0.32; H 0.10 0.16 -0.32", "film's_atoms_within_4_Å_of_that_centre": "H 0.47 -2.52 0.29; H 2.08 -1.71 0.69; H -2.74 0.47 -0.66; H -1.01 2.67 0.05; H 0.30 2.07 -1.97; H 2.77 1.02 -0.75; C 0.98 -1.72 2.56; C -2.88 -1.66 -0.21; C -2.41 -2.08 1.04; H 1.64 2.94 -0.16; C -3.37 -0.24 -0.08; H -0.93 -3.08 -1.17; H 1.73 -0.85 -2.85; C 2.16 -2.06 1.73; H -1.98 1.41 -2.48; C -2.62 -1.14 1.99; C -3.19 0.05 1.42; H -0.55 0.36 3.44; C -0.18 -2.36 2.69; C 0.27 -3.56 0.52; H 2.60 0.32 2.61; C -1.13 3.68 -0.39; C 0.23 3.08 -2.41; C 3.63 0.83 -1.39; H 3.03 -1.52 2.12"}}, "cell 3": {"energy_above_the_free_gas_eV": {"r²SCAN+rVV10": -0.13, "rev-vdW-DF2": -0.16, "PBE0-D3(BJ)": -0.14, "r²SCAN": -0.03}, "r²SCAN+rVV10": {"zero-point_energy_above_the_free_gas's_eV": 0.04, "gas's_wavenumbers_per_cm": ["soft", "soft", "soft", 150, 160, 4340], "gas's_bonds_Å": [0.747], "nearest_contacts_Å": "H···H 2.56, H···H 2.56, H···H 2.63, H···H 2.66, H···H 2.73, H···H 2.83", "gas's_Bader_charge": 0.0, "from_its_centre_to_the_untouched_film's_nearest_atom_Å": 2.8, "film's_largest_move_Å": "H 0.03", "film's_strain_energy_eV": 0.0, "film's_bonds_changed": "none", "gas's_atoms_from_its_centre_Å": "H -0.18 -0.27 0.18; H 0.18 0.27 -0.18", "film's_atoms_within_4_Å_of_that_centre": "H -1.54 1.42 -1.86; H 1.11 2.40 1.07; H -1.48 -1.24 2.16; H 1.52 -2.46 -0.42; H -0.98 -2.53 1.10; H 0.06 0.47 -2.90; H -1.84 2.39 -0.06; H 2.88 -0.90 1.16; H -0.53 -0.34 3.27; C -1.54 -2.32 2.01; H -2.29 0.73 2.62; H -2.68 -2.11 -1.21; H -2.74 1.99 1.41; C 0.27 1.34 -3.52; C 1.83 -3.29 0.23; H 0.73 -1.42 -3.45; C -2.46 1.69 -2.39; C 2.02 -2.83 1.63; C 1.83 3.08 1.52; C 2.98 -1.75 1.85; H 1.92 2.24 -2.61; H 2.75 -0.04 -2.84; H 3.17 2.28 -0.67"}}, "cell 4": {"energy_above_the_free_gas_eV": {"r²SCAN+rVV10": -0.05, "rev-vdW-DF2": -0.02, "PBE0-D3(BJ)": -0.06, "r²SCAN": 0.06}, "r²SCAN+rVV10": {"zero-point_energy_above_the_free_gas's_eV": 0.08, "gas's_wavenumbers_per_cm": [150, 190, 220, 280, 450, 4360], "gas's_bonds_Å": [0.745], "nearest_contacts_Å": "H···H 2.29, H···H 2.32, H···H 2.33, H···H 2.34, H···H 2.40, H···H 2.43", "gas's_Bader_charge": 0.0, "from_its_centre_to_the_untouched_film's_nearest_atom_Å": 2.39, "film's_largest_move_Å": "H 0.06", "film's_strain_energy_eV": 0.01, "film's_bonds_changed": "none", "gas's_atoms_from_its_centre_Å": "H -0.24 -0.09 0.27; H 0.24 0.09 -0.27", "film's_atoms_within_4_Å_of_that_centre": "H 2.20 -0.99 0.22; H 1.04 -1.92 1.14; H -1.07 2.24 -0.12; H 0.95 2.16 0.79; H -0.35 1.48 1.98; H -2.01 0.45 -1.42; H -1.43 -1.59 -1.30; H -2.51 -0.51 -0.06; H 1.71 0.11 -2.10; H 1.04 -2.15 -1.46; C 1.92 -2.02 0.50; C -2.87 0.27 -0.76; C -1.98 2.23 0.47; H 0.74 1.49 -2.58; H 0.27 0.01 3.06; C 1.58 -2.80 -0.75; C 1.74 1.07 -2.64; C -3.02 1.44 0.16; C -1.54 -1.04 2.85; H -1.25 -2.03 2.49; C -0.84 2.15 2.69; C 1.43 3.13 0.99; C -2.08 -2.32 -1.78; H 3.08 1.96 0.43; C -2.69 -0.45 2.53; C -0.63 -0.18 3.68; H 0.07 3.84 -0.54; H -1.76 -3.46 0.01; C -2.04 2.78 1.88; H 1.14 -2.09 3.13; H 1.20 -1.11 -3.59; C 2.80 1.94 -2.04"}}, "cell 5": {"energy_above_the_free_gas_eV": {"r²SCAN+rVV10": -0.16, "rev-vdW-DF2": -0.18, "PBE0-D3(BJ)": -0.17, "r²SCAN": -0.06}, "r²SCAN+rVV10": {"zero-point_energy_above_the_free_gas's_eV": 0.05, "gas's_wavenumbers_per_cm": ["soft", 120, 150, 240, 290, 4300], "gas's_bonds_Å": [0.749], "nearest_contacts_Å": "H···H 2.69, H···H 2.77, H···H 2.77, H···H 2.78, H···H 2.85, H···H 2.91", "gas's_Bader_charge": -0.01, "from_its_centre_to_the_untouched_film's_nearest_atom_Å": 2.67, "film's_largest_move_Å": "H 0.01", "film's_strain_energy_eV": 0.0, "film's_bonds_changed": "none", "gas's_atoms_from_its_centre_Å": "H 0.35 0.11 0.07; H -0.35 -0.11 -0.07", "film's_atoms_within_4_Å_of_that_centre": "H 0.31 -2.19 1.50; H 0.21 -0.09 -2.78; H -0.98 2.07 -1.68; H -1.89 2.17 0.34; H 0.19 -0.20 2.96; H -3.19 -0.24 0.09; H -1.10 -3.02 0.33; C -3.04 -1.16 -0.48; H -0.74 -2.80 -1.69; H 1.73 1.16 -2.65; H 1.26 -3.12 -0.30; H -0.87 2.33 2.50; C -2.86 -1.04 -1.82; C -0.46 -0.36 -3.62; C -1.99 3.11 -0.21; C 0.66 -2.88 2.28; C -1.61 2.96 -1.68; H 3.49 0.60 -1.36; H 2.69 2.46 1.16; C -1.76 0.47 -3.37; H 1.92 0.98 3.21; C -2.91 0.17 -2.62; C 0.17 -0.87 3.83; C -2.04 -1.87 2.83; H 0.33 1.56 3.62"}}}, "run_times": ["r²SCAN+rVV10 relaxation and vibrations of the free gas, in VASP (2 atoms): 198 s on 16 vCPUs (AMD EPYC).", "single points in r²SCAN+rVV10, then rev-vdW-DF2, then r²SCAN, then PBE0-D3(BJ), in VASP, 16 runs (2 to 152 atoms): 162 to 1,266 s each on 16 vCPUs (AMD EPYC, Intel Xeon).", "r²SCAN+rVV10 relaxation of the film alone, in VASP, 5 runs (150 atoms): 154 to 222 s each on 16 vCPUs (AMD EPYC).", "the search for sites and paths with the learned potential PET-MAD-S 1.6, 5 runs (152 atoms): 2,708 to 7,424 s each on 16 vCPUs (AMD EPYC, Intel Xeon).", "r²SCAN+rVV10 relaxation of the gas at a site, in VASP, 20 runs (152 atoms): 114 to 447 s each on 16 vCPUs (AMD EPYC, Intel Xeon).", "r²SCAN+rVV10 search for the saddle at a top, in VASP, 16 runs (152 atoms): 242 to 1,478 s each on 16 vCPUs (AMD EPYC, Intel Xeon).", "r²SCAN+rVV10 relaxations from both sides of the highest top, in VASP, 5 runs (152 atoms): 724 to 1,047 s each on 16 vCPUs (AMD EPYC).", "single points in r²SCAN+rVV10, in VASP, 10 runs (150 atoms): 152 to 373 s each on 16 vCPUs (AMD EPYC, Intel Xeon).", "r²SCAN+rVV10 vibrations of the gas in the held film, in VASP, 10 runs (152 atoms): 394 to 629 s each on 16 vCPUs (AMD EPYC, Intel Xeon)."]}